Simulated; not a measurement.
{"formula": "RbHgSiTe3", "space_group": "C2/m", "property": "relaxed structure and formation energy", "method": {"name": "r²SCAN+rVV10", "program": "dft"}, "notes": ["A learned potential took the relaxation's first steps, and DFT finished it. No distortion of lower symmetry was looked for, except any that an order of spins or orbitals brings, so the crystal may be unstable against one.", "The values with spin–orbit coupling rest on a further run, with no atom moved. All the others leave it out.", "The hull is built from a list of measured and predicted phases of these elements, in the same method. Most of those were relaxed by a learned potential and then loosely by DFT, which in a few left the potential's cell as it was.", "A label such as Te1 counts that element's sites, in the structure's order.", "Our list of phases has no other structure of this formula, so none was compared.", "Without spin–orbit coupling, a narrow gap in r²SCAN+rVV10 of a compound of Sb, Te, Hg or Tl can be too wide as well as too narrow."], "values": {"formation_energy_eV_per_atom": -0.45, "energy_above_hull_meV_per_atom": 33, "cohesive_energy_eV_per_atom": 2.77, "band_gap_eV": 0.93, "gap_is_direct": false, "least_direct_gap_eV": 1.07, "density_g_per_cm3": 5.49, "volume_Å3_per_atom": 35.14, "magnetic_order": "none", "formation_energy_with_spin_orbit_eV_per_atom": -0.449, "band_gap_with_spin_orbit_eV": 0.9, "least_direct_gap_with_spin_orbit_eV": 1.05, "dimensions_of_bonding": 3, "is_polar": false, "nearest_neighbours_Å": {"Si–Si": 2.34, "Si–Te": 2.48, "Hg–Te": 2.72, "Rb–Te": 3.62}, "neighbours": {"Rb": "9 Te at 3.62 to 4.21 Å and 2 Hg at 4.06 Å", "Hg": "4 Te (2 at 2.72 and 2 at 3.32 Å, the nearest two 170° apart) [HgTe₄, with angles of 84, 102, 112 and 170°]", "Si": "1 Si at 2.34 Å and 3 Te (1 at 2.48 and 2 at 2.54 Å) [SiTe₃, with angles of 108 and 110°]", "Te1": "1 Si at 2.48 Å, 2 Hg at 3.32 Å and 3 Rb (1 at 3.62 and 2 at 4.21 Å)", "Te2": "1 Si at 2.54 Å, 1 Hg at 2.72 Å (Si–Te–Hg 85°) and 3 Rb (1 at 3.77, 1 at 3.85 and 1 at 3.88 Å)"}, "shortest_distances_of_other_pairs_Å": {"Hg–Si": 3.54, "Hg–Hg": 3.71}, "lowest_mixture_of_other_formulas": [{"formula": "Rb2HgSiTe4", "space_group": "I-42m", "share_of_atoms": 0.667, "formation_energy_eV_per_atom": -0.659, "structure_is_from": "Alexandria"}, {"formula": "Hg2SiTe4", "space_group": "I-4", "share_of_atoms": 0.292, "formation_energy_eV_per_atom": -0.147, "structure_is_by_analogy": true}, {"formula": "Si", "share_of_atoms": 0.042}], "energy_above_that_mixture_meV_per_atom": 33}, "structure": {"cell": {"a": 12.789, "b": 8.188, "c": 8.369, "beta": 105.75}, "sites": [["Rb", "4i", 0.1547, 0, 0.7295], ["Hg", "4g", 0, 0.2735, 0], ["Si", "4i", 0.4917, 0, 0.636], ["Te", "4i", 0.3321, 0, 0.1479], ["Te", "8j", 0.112, 0.2453, 0.3249]], "relaxed_in": "r²SCAN+rVV10", "before_relaxation": {"source": "a calculated one from the Alexandria database", "space_group": "C2/m", "cell": {"a": 13.022, "b": 8.463, "c": 8.511, "beta": 104.86}, "sites": [["Rb", "4i", 0.1543, 0, 0.7262], ["Hg", "4g", 0, 0.2901, 0], ["Si", "4i", 0.4897, 0, 0.6342], ["Te", "4i", 0.3372, 0, 0.1519], ["Te", "8j", 0.1109, 0.25, 0.3229]]}}, "notes_on_the_results": {"notes": ["Through its 4 Te, Hg shares edges with 1 Hg and 2 Si. Through its 3 Te, Si shares edges with 2 Hg. That count leaves out Rb.", "The formation energy is relative to bcc Rb, solid Hg, diamond Si and trigonal Te.", "No moments survive from a start with parallel spins.", "The band gap is indirect, from Γ to a point near k = (0.5, 0, −0.11). At their nearest, the two edges' k-points lie 0.25 Å⁻¹ apart. The least direct gap lies at a point near k = (0.19, 0, −0.08). Here k is in the reciprocal axes of the conventional cell."], "on_the_method": {"known_error": "On compounds with a large volume per atom in our tests, it missed measured formation enthalpies by 0.06 eV per atom and volumes by 1.7% on average. Its competing phases and elements may have used any of our builds. Put on one zero, their energies agreed within 0.13 meV per atom in nine of ten, but about one magnetic run in fifty ended in another state."}}, "run_times": {"relaxation_and_ground_state": ["The learned potential PET-MAD, first guess at the structure, which DFT may not use (12 atoms): 15 s on 4 vCPUs (Intel Xeon).", "r²SCAN+rVV10 single point, 2 runs (12 atoms): 18 s (30 k-points) and 28 s (24 k-points, spin-polarised) on 4 vCPUs (Intel Xeon).", "r²SCAN+rVV10 relaxation, 2 runs (12 atoms): 11 s (100 k-points, 2 steps) and 21 s (24 k-points, 9 steps) on 16 vCPUs (Intel Xeon).", "r²SCAN+rVV10 single point with band energies, 3 runs (12 atoms, 4×4×4 k-mesh): from 10 s (bands at 11 k-points) to 19 s (bands at 117 k-points) on 16 vCPUs (Intel Xeon), summing to 41 s.", "r²SCAN+rVV10+SOC single point with band energies (12 atoms, 30 k-points, bands at 13 k-points): 20 s on 16 vCPUs (Intel Xeon).", "Together these used 29 vCPU-minutes."]}}